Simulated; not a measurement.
{"formula": "Pd2In2O7", "space_group": "Fd-3m", "property": "Bader charges", "method": {"name": "r²SCAN, with Bader's analysis of the density", "program": "our DFT code", "known_error": "In our tests on over 100 crystals, our DFT code's and VASP's mean charges of an element differed by 0.01 e in the median, and by about 0.3 e at most, in perchlorates, where our DFT code's match a calculation with all the electrons."}, "notes": ["Sites are numbered by element in the order of the structure's list, and are given only where an element's atoms differ by 0.05 e or more.", "A Bader charge is not an oxidation state: in a salt it's usually smaller, and in an alloy it also counts how the atoms share the space.", "Our own script averages the atoms' charges, and gives any maximum of the density on a bond between two like atoms of a non-metal or metalloid to those atoms.", "The remaining notes are on the crystal's structure and ground state.", "The gap of an oxide of Zn, Cd, In or tetravalent Sn in r²SCAN is often half the real one."], "values": {"mean_charges_e": {"Pd": 1.54, "In": 1.99, "O": -1.01}, "charges_of_unlike_sites_e": {"O1": -1.27, "O2": -0.96}, "mean_basin_volumes_Å3": {"Pd": 11.1, "In": 11.6, "O": 11.1}}, "structure": {"origin_choice": 2, "cell": {"a": 9.943}, "sites": [["Pd", "16c", 0, 0, 0], ["In", "16d", 0.5, 0.5, 0.5], ["O", "8b", 0.375, 0.375, 0.375], ["O", "48f", 0.3413, 0.125, 0.125]], "relaxed_in": "r²SCAN", "starting_structure": "a calculated one from the Alexandria database"}, "ground_state": {"method": "r²SCAN", "program": "our DFT code", "energy_above_hull_meV_per_atom": 0, "magnetic_order": "none"}, "run_times": {"this_property": ["Our DFT code, r²SCAN single point with Bader charges (22 atoms, 6×6×6 k-mesh): 21 s on 4 vCPUs (AMD EPYC)."]}}